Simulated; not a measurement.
{"material": "amorphous Zr₀.₇La₀.₃O₁.₈₅ on Si", "family": "amorphous insulators on silicon, germanium and other cubic channels", "design": {"channel": "Si", "host": "Zr", "guest": "La", "share": 0.3, "nitrogen": 0}, "what": "one periodic stack of amorphous Zr₀.₇La₀.₃O₁.₈₅ and Si(001), with two interfaces", "formula": "La12Zr28O90Si88", "method": "A stack is periodic, with two abrupt interfaces on Si(001), and has no native oxide, interlayer, hydrogen or fixed charge. The insulator has just enough extra anions to take the electrons of the faces' cut bonds. The insulator was melted and quenched between the faces by the learned potential PET-MAD, with every mass set to 25 u, under restraints that keep the channel whole, its back bonds free of anions, the anions apart and the film unpolarised. Then r²SCAN relaxed it for up to about eight steps at one k-point, with the channel's inner planes held, and lined up the two sides by the potentials at their atoms. The insulator's edges are medians over 6 cells of the glass alone, which PET-MAD quenched and r²SCAN relaxed. They are from PBE0 with 1/ε∞ of exact exchange, in one snapshot of PET-MAD's zero-point and 300 K vibrations. The channel's edges are HSE06's at r²SCAN's lattice, with the valence edge raised as spin–orbit coupling raises r²SCAN's. The code is our DFT code, but for the channel's lattice and spin–orbit shift and the glass's ε∞, which are VASP's.", "check_against_measurements": {"summary": "This method failed its check, against internal photoemission from one group on 12 channels and photoemission from seven groups on silicon. Between channels, a change in the insulator's conduction edge over the channel's valence edge was 0.68 eV off (root mean square), where 0.5 was allowed and predicting no change gives 0.70. A change of insulator was 0.69 eV off for electrons, against 0.64, and 0.87 for holes, against 0.92. Without silica, both were about twice as far off as predicting no change. Against internal photoemission, the conduction edges of insulators other than silica lay 0.5 eV too low on silicon, on average, and 0.5 eV too high on germanium. Barriers for holes were 0.7 eV too high on average, and Al₂O₃'s and HfO₂'s on silicon 0.9 to 2.3 eV too high. Nine of the alloy channels weren't compared, SiGe among them. The channel's gap, which the barrier for electrons subtracts, is unchecked, as are the density, the permittivity and the bonds.", "properties": {}}, "caveats": ["The potential feels no long-range field, and it sets where the ions near the interface end up, and so the interface's dipole. Melting eight pairs again in r²SCAN moved their mean barriers by up to 0.7 eV, and the standard errors leave that out.", "A stack has a gap if r²SCAN gives it over 0.3 eV at its one k-point. The others are averaged in, and the mean is unsound if they are the majority.", "By our own rule, a cell is partly crystallised if its cations' strongest Bragg peak is over half a perfect crystal's. Glassy ones have 0.15 to 0.4 of it, and some lie between.", "The hybrid's gaps of these glasses can miss those of real films by about 2 eV either way. Silica's is 9.9 eV against a measured 8.9 (Afanas'ev and Stesmans, 2000)."], "why_null": "On silicon, melts by this potential put the conduction edges of Al₂O₃, AlN and ZrO₂ 0.9 to 1.7 eV below those from internal photoemission, so such melts' barriers are left null where the cations are mostly Al or mostly Zr.", "against_photoemission": "This very pair wasn't compared. In the check's ZrO₂ on Si, the insulator's conduction edge over the channel's valence edge is 0.57 eV below the median of 3 series of measurements (whose values span 1.0 eV), and the barrier for holes is 0.30 eV above the median of 3 series of measurements (whose values span 0.6 eV). This design may miss by another amount.", "this_stack": {"electron_barrier_ev": null, "hole_barrier_ev": null, "r2scan_gap_at_one_k_point_ev": 1.17}, "mean_of_all_stacks": {"electron_barrier_ev": null, "hole_barrier_ev": null, "percent_with_a_gap": 80.0}, "partly_crystallised": false, "strongest_bragg_peak_of_the_cations": 0.334, "mean_atom_of_the_channel_faces": {"bonds_to_insulator_anions": 2.0, "bonds_to_insulator_cations": 0.0, "bonds_along_the_face": 0.0, "share_with_under_four_bonds": 0.0}, "largest_force_left_ev_angstrom": 0.07, "quench_ps": 14.4, "structure_from_learned_potential": {"lattice_angstrom": [[10.88, 0.0, 0.0], [0.0, 10.88, 0.0], [0.0, 0.0, 31.293]], "sites_fractional": [["Si", 0.0143, 0.0107, 0.4367], ["Si", 0.2217, 0.2204, 0.4339], ["Si", 0.9801, 0.4697, 0.4337], ["Si", 0.2687, 0.7686, 0.4388], ["Si", 0.4755, 0.9765, 0.4401], ["Si", 0.7607, 0.2648, 0.4367], ["Si", 0.5206, 0.5197, 0.4362], ["Si", 0.7215, 0.7306, 0.4376], ["Si", 0.1199, 0.365, 0.3902], ["Si", 0.3712, 0.1161, 0.3935], ["Si", 0.1262, 0.872, 0.3934], ["Si", 0.3743, 0.6262, 0.3939], ["Si", 0.6216, 0.3734, 0.3925], ["Si", 0.87, 0.1202, 0.3941], ["Si", 0.6158, 0.8712, 0.3936], ["Si", 0.8725, 0.6247, 0.395], ["Si", 0.9937, 0.2431, 0.3474], ["Si", 0.2474, 0.9972, 0.348], ["Si", 0.998, 0.7479, 0.3499], ["Si", 0.2492, 0.4984, 0.3497], ["Si", 0.4959, 0.2466, 0.3496], ["Si", 0.7453, 0.9955, 0.3499], ["Si", 0.4966, 0.748, 0.3479], ["Si", 0.7497, 0.4992, 0.3489], ["Si", 0.125, 0.125, 0.3042], ["Si", 0.375, 0.375, 0.3042], ["Si", 0.125, 0.625, 0.3042], ["Si", 0.375, 0.875, 0.3042], ["Si", 0.625, 0.125, 0.3042], ["Si", 0.875, 0.375, 0.3042], ["Si", 0.625, 0.625, 0.3042], ["Si", 0.875, 0.875, 0.3042], ["Si", 0.0, 0.0, 0.2608], ["Si", 0.25, 0.25, 0.2608], ["Si", 0.0, 0.5, 0.2608], ["Si", 0.25, 0.75, 0.2608], ["Si", 0.5, 0.0, 0.2608], ["Si", 0.75, 0.25, 0.2608], ["Si", 0.5, 0.5, 0.2608], ["Si", 0.75, 0.75, 0.2608], ["Si", 0.125, 0.375, 0.2173], ["Si", 0.375, 0.125, 0.2173], ["Si", 0.125, 0.875, 0.2173], ["Si", 0.375, 0.625, 0.2173], ["Si", 0.625, 0.375, 0.2173], ["Si", 0.875, 0.125, 0.2173], ["Si", 0.625, 0.875, 0.2173], ["Si", 0.875, 0.625, 0.2173], ["Si", 0.0, 0.25, 0.1738], ["Si", 0.25, 0.0, 0.1738], ["Si", 0.0, 0.75, 0.1738], ["Si", 0.25, 0.5, 0.1738], ["Si", 0.5, 0.25, 0.1738], ["Si", 0.75, 0.0, 0.1738], ["Si", 0.5, 0.75, 0.1738], ["Si", 0.75, 0.5, 0.1738], ["Si", 0.125, 0.125, 0.1304], ["Si", 0.375, 0.375, 0.1304], ["Si", 0.125, 0.625, 0.1304], ["Si", 0.375, 0.875, 0.1304], ["Si", 0.625, 0.125, 0.1304], ["Si", 0.875, 0.375, 0.1304], ["Si", 0.625, 0.625, 0.1304], ["Si", 0.875, 0.875, 0.1304], ["Si", 0.9957, 0.0031, 0.0895], ["Si", 0.2532, 0.2479, 0.0856], ["Si", 0.0023, 0.4976, 0.086], ["Si", 0.2506, 0.7512, 0.0876], ["Si", 0.4979, 0.0024, 0.085], ["Si", 0.7497, 0.2489, 0.0856], ["Si", 0.5005, 0.5022, 0.0872], ["Si", 0.7525, 0.7474, 0.0884], ["Si", 0.1297, 0.3754, 0.042], ["Si", 0.3746, 0.1245, 0.0381], ["Si", 0.1281, 0.8864, 0.0486], ["Si", 0.3763, 0.6306, 0.044], ["Si", 0.6275, 0.3799, 0.0432], ["Si", 0.8704, 0.115, 0.0432], ["Si", 0.6286, 0.8718, 0.0459], ["Si", 0.8803, 0.6282, 0.0439], ["Si", 0.0156, 0.2253, 0.0049], ["Si", 0.2182, 0.0172, 0.9977], ["Si", 0.9967, 0.7765, 0.0064], ["Si", 0.2748, 0.4891, 0.0], ["Si", 0.4831, 0.2789, 0.9994], ["Si", 0.7709, 0.9603, 0.9993], ["Si", 0.5178, 0.7416, 0.0013], ["Si", 0.7314, 0.5302, 0.0012], ["O", 0.7845, 0.7609, 0.5883], ["O", 0.8286, 0.3923, 0.7745], ["La", 0.0847, 0.1749, 0.8164], ["Zr", 0.9169, 0.5376, 0.7976], ["Zr", 0.8625, 0.8414, 0.5326], ["O", 0.3121, 0.0045, 0.6414], ["Zr", 0.1052, 0.6107, 0.6845], ["O", 0.708, 0.4349, 0.6542], ["O", 0.6141, 0.6261, 0.989], ["O", 0.5477, 0.2417, 0.9552], ["O", 0.7775, 0.5004, 0.9524], ["O", 0.5363, 0.0408, 0.4815], ["La", 0.4203, 0.3901, 0.6881], ["Zr", 0.8733, 0.3488, 0.9136], ["O", 0.5178, 0.2234, 0.8236], ["O", 0.7022, 0.9732, 0.9538], ["O", 0.0005, 0.2017, 0.5546], ["O", 0.2807, 0.5176, 0.5481], ["Zr", 0.0946, 0.0708, 0.5281], ["O", 0.8112, 0.5803, 0.8501], ["Zr", 0.2461, 0.7462, 0.9275], ["O", 0.0693, 0.985, 0.872], ["O", 0.5434, 0.8382, 0.8479], ["O", 0.016, 0.7111, 0.805], ["Zr", 0.2619, 0.0524, 0.8902], ["O", 0.5663, 0.0644, 0.7588], ["Zr", 0.3658, 0.1439, 0.6002], ["O", 0.4977, 0.2765, 0.5525], ["O", 0.1195, 0.7032, 0.8835], ["O", 0.3083, 0.3016, 0.7885], ["Zr", 0.5531, 0.2164, 0.8903], ["O", 0.0208, 0.5194, 0.7381], ["La", 0.8808, 0.0859, 0.6132], ["Zr", 0.5828, 0.9061, 0.9082], ["O", 0.9517, 0.6873, 0.5286], ["O", 0.2493, 0.2609, 0.564], ["O", 0.4317, 0.7536, 0.6004], ["O", 0.0682, 0.434, 0.8199], ["Zr", 0.6256, 0.1194, 0.5326], ["O", 0.4656, 0.4598, 0.4793], ["O", 0.8751, 0.0926, 0.8095], ["Zr", 0.1788, 0.8931, 0.6106], ["O", 0.0496, 0.7689, 0.7122], ["O", 0.6769, 0.7315, 0.903], ["O", 0.5226, 0.2267, 0.6414], ["O", 0.295, 0.8528, 0.8745], ["La", 0.5741, 0.5328, 0.9109], ["Zr", 0.6568, 0.7887, 0.7233], ["O", 0.8316, 0.8459, 0.8519], ["O", 0.0615, 0.9838, 0.6478], ["O", 0.928, 0.2857, 0.9694], ["O", 0.9388, 0.5622, 0.6558], ["O", 0.5303, 0.7462, 0.7687], ["O", 0.7343, 0.2387, 0.5754], ["O", 0.7629, 0.8004, 0.4807], ["O", 0.8673, 0.3717, 0.4483], ["O", 0.2386, 0.0177, 0.5631], ["La", 0.9114, 0.6768, 0.9094], ["O", 0.1196, 0.117, 0.4561], ["O", 0.2891, 0.0035, 0.7416], ["O", 0.0997, 0.2736, 0.7452], ["O", 0.2419, 0.9445, 0.9523], ["Zr", 0.1355, 0.8398, 0.8314], ["O", 0.1187, 0.1271, 0.9859], ["O", 0.7249, 0.2103, 0.712], ["O", 0.3718, 0.6371, 0.8928], ["O", 0.0083, 0.9431, 0.566], ["Zr", 0.3209, 0.6184, 0.6042], ["Zr", 0.1258, 0.3465, 0.6057], ["O", 0.0718, 0.7346, 0.9642], ["O", 0.6268, 0.6186, 0.4511], ["O", 0.4113, 0.1938, 0.715], ["Zr", 0.1137, 0.6117, 0.5265], ["O", 0.5339, 0.9004, 0.6922], ["O", 0.8837, 0.8631, 0.9871], ["O", 0.444, 0.3775, 0.8817], ["O", 0.7918, 0.6886, 0.7717], ["O", 0.2335, 0.739, 0.6563], ["O", 0.7465, 0.9908, 0.5527], ["O", 0.0568, 0.9473, 0.7848], ["O", 0.3121, 0.5301, 0.8144], ["O", 0.2667, 0.2583, 0.6451], ["O", 0.0031, 0.2636, 0.6459], ["O", 0.555, 0.5823, 0.8359], ["O", 0.205, 0.225, 0.8856], ["Zr", 0.784, 0.6022, 0.6246], ["O", 0.6964, 0.3389, 0.8883], ["La", 0.212, 0.4493, 0.8845], ["O", 0.258, 0.5394, 0.7201], ["O", 0.4703, 0.8041, 0.9563], ["La", 0.868, 0.3793, 0.5302], ["La", 0.1749, 0.1223, 0.6917], ["O", 0.7899, 0.9064, 0.7334], ["Zr", 0.6949, 0.7236, 0.8302], ["O", 0.9311, 0.2031, 0.8816], ["La", 0.3409, 0.8168, 0.7211], ["Zr", 0.6126, 0.3647, 0.6031], ["Zr", 0.8645, 0.029, 0.8663], ["La", 0.8743, 0.3707, 0.6995], ["O", 0.2027, 0.7065, 0.4794], ["O", 0.0334, 0.4624, 0.5666], ["O", 0.6827, 0.696, 0.6681], ["O", 0.1754, 0.7251, 0.576], ["Zr", 0.1811, 0.435, 0.7673], ["O", 0.7239, 0.2272, 0.4856], ["O", 0.2747, 0.778, 0.793], ["O", 0.3696, 0.8742, 0.4544], ["O", 0.7034, 0.0298, 0.6476], ["O", 0.9764, 0.9658, 0.4854], ["O", 0.274, 0.277, 0.4778], ["Zr", 0.4604, 0.4115, 0.8113], ["La", 0.7104, 0.2104, 0.7858], ["Zr", 0.3973, 0.1237, 0.7759], ["O", 0.6814, 0.0655, 0.8771], ["O", 0.9972, 0.4771, 0.9048], ["Zr", 0.4042, 0.7132, 0.8323], ["O", 0.5069, 0.0437, 0.5758], ["O", 0.4486, 0.052, 0.9037], ["Zr", 0.363, 0.3705, 0.522], ["O", 0.7287, 0.4946, 0.5737], ["O", 0.4585, 0.4784, 0.6173], ["O", 0.277, 0.0593, 0.8257], ["O", 0.5351, 0.4056, 0.7555], ["O", 0.1913, 0.498, 0.6378], ["La", 0.5996, 0.8712, 0.6105], ["O", 0.2398, 0.5567, 0.9554], ["Zr", 0.9429, 0.8276, 0.7576], ["O", 0.0387, 0.4902, 0.4807], ["O", 0.3801, 0.3857, 0.9868], ["Zr", 0.587, 0.1013, 0.6918]]}, "structure_after_r2scan": {"lattice_angstrom": [[10.88, 0.0, 0.0], [0.0, 10.88, 0.0], [0.0, 0.0, 31.293]], "sites_fractional": [["Si", 0.0236, 0.0182, 0.4351], ["Si", 0.2295, 0.2271, 0.4302], ["Si", 0.9868, 0.4736, 0.4316], ["Si", 0.2761, 0.7726, 0.4372], ["Si", 0.4817, 0.9808, 0.4378], ["Si", 0.7675, 0.2694, 0.4343], ["Si", 0.5296, 0.525, 0.4352], ["Si", 0.7299, 0.7363, 0.4352], ["Si", 0.1237, 0.369, 0.3879], ["Si", 0.3767, 0.1188, 0.3916], ["Si", 0.1308, 0.8749, 0.3929], ["Si", 0.3793, 0.6278, 0.3936], ["Si", 0.6256, 0.3765, 0.3917], ["Si", 0.8748, 0.1224, 0.3933], ["Si", 0.6207, 0.8743, 0.3923], ["Si", 0.8784, 0.6282, 0.3939], ["Si", 0.9961, 0.2455, 0.3464], ["Si", 0.2502, 0.9994, 0.3472], ["Si", 0.0018, 0.7514, 0.349], ["Si", 0.2532, 0.502, 0.3487], ["Si", 0.4995, 0.25, 0.3486], ["Si", 0.7484, 0.9981, 0.349], ["Si", 0.4994, 0.7501, 0.3474], ["Si", 0.7532, 0.5021, 0.3483], ["Si", 0.125, 0.125, 0.3042], ["Si", 0.375, 0.375, 0.3042], ["Si", 0.125, 0.625, 0.3042], ["Si", 0.375, 0.875, 0.3042], ["Si", 0.625, 0.125, 0.3042], ["Si", 0.875, 0.375, 0.3042], ["Si", 0.625, 0.625, 0.3042], ["Si", 0.875, 0.875, 0.3042], ["Si", 0.0, 0.0, 0.2608], ["Si", 0.25, 0.25, 0.2608], ["Si", 0.0, 0.5, 0.2608], ["Si", 0.25, 0.75, 0.2608], ["Si", 0.5, 0.0, 0.2608], ["Si", 0.75, 0.25, 0.2608], ["Si", 0.5, 0.5, 0.2608], ["Si", 0.75, 0.75, 0.2608], ["Si", 0.125, 0.375, 0.2173], ["Si", 0.375, 0.125, 0.2173], ["Si", 0.125, 0.875, 0.2173], ["Si", 0.375, 0.625, 0.2173], ["Si", 0.625, 0.375, 0.2173], ["Si", 0.875, 0.125, 0.2173], ["Si", 0.625, 0.875, 0.2173], ["Si", 0.875, 0.625, 0.2173], ["Si", 0.0, 0.25, 0.1738], ["Si", 0.25, 0.0, 0.1738], ["Si", 0.0, 0.75, 0.1738], ["Si", 0.25, 0.5, 0.1738], ["Si", 0.5, 0.25, 0.1738], ["Si", 0.75, 0.0, 0.1738], ["Si", 0.5, 0.75, 0.1738], ["Si", 0.75, 0.5, 0.1738], ["Si", 0.125, 0.125, 0.1304], ["Si", 0.375, 0.375, 0.1304], ["Si", 0.125, 0.625, 0.1304], ["Si", 0.375, 0.875, 0.1304], ["Si", 0.625, 0.125, 0.1304], ["Si", 0.875, 0.375, 0.1304], ["Si", 0.625, 0.625, 0.1304], ["Si", 0.875, 0.875, 0.1304], ["Si", 0.9945, 0.0037, 0.0888], ["Si", 0.2516, 0.2485, 0.085], ["Si", 0.0016, 0.4978, 0.0856], ["Si", 0.2493, 0.752, 0.0873], ["Si", 0.4967, 0.0037, 0.0847], ["Si", 0.7488, 0.2493, 0.0853], ["Si", 0.4997, 0.503, 0.0867], ["Si", 0.7516, 0.7478, 0.088], ["Si", 0.1268, 0.3747, 0.0409], ["Si", 0.3726, 0.1253, 0.0367], ["Si", 0.1253, 0.8849, 0.0474], ["Si", 0.3733, 0.6309, 0.0431], ["Si", 0.6256, 0.3797, 0.0421], ["Si", 0.8679, 0.1154, 0.042], ["Si", 0.6258, 0.8719, 0.0456], ["Si", 0.8782, 0.6273, 0.0428], ["Si", 0.0136, 0.2243, 0.0031], ["Si", 0.2147, 0.0167, 0.9966], ["Si", 0.9911, 0.7774, 0.005], ["Si", 0.2708, 0.4899, 0.9989], ["Si", 0.4795, 0.2824, 0.9977], ["Si", 0.7666, 0.9601, 0.9986], ["Si", 0.5161, 0.7412, 0.0005], ["Si", 0.7285, 0.5304, 0.9999], ["O", 0.7953, 0.7667, 0.5848], ["O", 0.8333, 0.4024, 0.7693], ["La", 0.0807, 0.1774, 0.8129], ["Zr", 0.9202, 0.5451, 0.7946], ["Zr", 0.8745, 0.8492, 0.5295], ["O", 0.3258, 0.0079, 0.6382], ["Zr", 0.1188, 0.6126, 0.6812], ["O", 0.7217, 0.4391, 0.6511], ["O", 0.6114, 0.6258, 0.9872], ["O", 0.5441, 0.2467, 0.9531], ["O", 0.7727, 0.4997, 0.9506], ["O", 0.544, 0.0475, 0.4785], ["La", 0.4307, 0.3913, 0.6872], ["Zr", 0.8679, 0.3488, 0.9111], ["O", 0.5161, 0.2244, 0.8223], ["O", 0.6965, 0.9756, 0.9532], ["O", 0.0076, 0.2088, 0.5531], ["O", 0.2883, 0.5174, 0.5467], ["Zr", 0.1078, 0.0805, 0.5269], ["O", 0.8078, 0.5877, 0.8443], ["Zr", 0.233, 0.7477, 0.9261], ["O", 0.0631, 0.9899, 0.8678], ["O", 0.5359, 0.8385, 0.847], ["O", 0.0209, 0.7163, 0.8005], ["Zr", 0.2586, 0.0547, 0.888], ["O", 0.5705, 0.0719, 0.7558], ["Zr", 0.3755, 0.1456, 0.5961], ["O", 0.5032, 0.2792, 0.5511], ["O", 0.1094, 0.7105, 0.8808], ["O", 0.3096, 0.3029, 0.7853], ["Zr", 0.5513, 0.2152, 0.8887], ["O", 0.0301, 0.5265, 0.7348], ["La", 0.8894, 0.0885, 0.6107], ["Zr", 0.5799, 0.9052, 0.9077], ["O", 0.9618, 0.6946, 0.5244], ["O", 0.2517, 0.2548, 0.5574], ["O", 0.4381, 0.7588, 0.5936], ["O", 0.0675, 0.4356, 0.8165], ["Zr", 0.6349, 0.1238, 0.53], ["O", 0.4801, 0.4664, 0.4794], ["O", 0.869, 0.0964, 0.8044], ["Zr", 0.1932, 0.8953, 0.6078], ["O", 0.0731, 0.7745, 0.7089], ["O", 0.6736, 0.7325, 0.9003], ["O", 0.5328, 0.2314, 0.6393], ["O", 0.2885, 0.8544, 0.873], ["La", 0.5671, 0.5344, 0.9103], ["Zr", 0.6708, 0.7918, 0.719], ["O", 0.8215, 0.8506, 0.8471], ["O", 0.0758, 0.9867, 0.6446], ["O", 0.931, 0.2821, 0.9654], ["O", 0.9502, 0.5701, 0.653], ["O", 0.553, 0.7516, 0.7678], ["O", 0.7421, 0.2438, 0.5727], ["O", 0.7745, 0.8097, 0.4772], ["O", 0.8733, 0.3767, 0.4457], ["O", 0.2517, 0.0173, 0.5603], ["La", 0.8999, 0.6799, 0.9069], ["O", 0.1291, 0.125, 0.4537], ["O", 0.2936, 0.0074, 0.7392], ["O", 0.1017, 0.2773, 0.7409], ["O", 0.2377, 0.9441, 0.9507], ["Zr", 0.1338, 0.8455, 0.8283], ["O", 0.1163, 0.1263, 0.9835], ["O", 0.732, 0.2156, 0.7084], ["O", 0.3614, 0.6364, 0.8925], ["O", 0.0203, 0.951, 0.5634], ["Zr", 0.3329, 0.6207, 0.602], ["Zr", 0.1341, 0.3477, 0.6014], ["O", 0.0629, 0.7367, 0.9617], ["O", 0.6346, 0.6258, 0.4493], ["O", 0.4142, 0.1955, 0.7119], ["Zr", 0.1214, 0.6158, 0.5247], ["O", 0.543, 0.9022, 0.6896], ["O", 0.8782, 0.8629, 0.9851], ["O", 0.4394, 0.3786, 0.8794], ["O", 0.7998, 0.6966, 0.7663], ["O", 0.2542, 0.7369, 0.6541], ["O", 0.7574, 0.9971, 0.5495], ["O", 0.0585, 0.953, 0.7809], ["O", 0.3077, 0.5307, 0.8127], ["O", 0.2767, 0.2619, 0.6394], ["O", 0.0131, 0.2659, 0.6423], ["O", 0.5483, 0.5843, 0.8347], ["O", 0.2009, 0.227, 0.8826], ["Zr", 0.7959, 0.6075, 0.6211], ["O", 0.6912, 0.3424, 0.8854], ["La", 0.204, 0.4488, 0.8832], ["O", 0.2689, 0.5356, 0.7173], ["O", 0.4716, 0.8034, 0.9549], ["La", 0.8747, 0.3824, 0.528], ["La", 0.1862, 0.1274, 0.6881], ["O", 0.8067, 0.9088, 0.7237], ["Zr", 0.6879, 0.7274, 0.8244], ["O", 0.9246, 0.2094, 0.8755], ["La", 0.349, 0.8209, 0.7199], ["Zr", 0.6228, 0.3695, 0.6015], ["Zr", 0.8596, 0.0318, 0.8611], ["La", 0.8882, 0.3742, 0.6964], ["O", 0.2124, 0.7099, 0.4781], ["O", 0.0392, 0.4671, 0.5641], ["O", 0.6897, 0.6994, 0.6632], ["O", 0.1813, 0.7266, 0.5749], ["Zr", 0.1836, 0.4373, 0.7648], ["O", 0.7312, 0.2325, 0.4832], ["O", 0.279, 0.7815, 0.7914], ["O", 0.3761, 0.8791, 0.4523], ["O", 0.7089, 0.0341, 0.6436], ["O", 0.9873, 0.9753, 0.4839], ["O", 0.2879, 0.2905, 0.4718], ["Zr", 0.4566, 0.4133, 0.8114], ["La", 0.7082, 0.2275, 0.7826], ["Zr", 0.4006, 0.1276, 0.7738], ["O", 0.6786, 0.0667, 0.876], ["O", 0.9874, 0.4798, 0.9004], ["Zr", 0.3982, 0.7145, 0.8339], ["O", 0.5163, 0.0451, 0.5722], ["O", 0.4443, 0.0534, 0.9016], ["Zr", 0.3718, 0.374, 0.5192], ["O", 0.7364, 0.4992, 0.5707], ["O", 0.4696, 0.4844, 0.6164], ["O", 0.2757, 0.061, 0.8235], ["O", 0.541, 0.4001, 0.7567], ["O", 0.1986, 0.4995, 0.6342], ["La", 0.6076, 0.8721, 0.6072], ["O", 0.2293, 0.5577, 0.9547], ["Zr", 0.954, 0.8305, 0.7515], ["O", 0.0466, 0.4939, 0.4783], ["O", 0.3778, 0.3899, 0.9837], ["Zr", 0.596, 0.1047, 0.6889]]}, "definitions": "The barrier for holes is the channel's valence edge less the insulator's, and that for electrons is the insulator's conduction edge less the channel's. By our own rule, the glass's valence edge passes over one filled level for every 20 anions, which in oxides usually puts it 0.2 to 0.7 eV under the highest, and with nitrogen can put it further. Its conduction edge passes over up to as many empty levels that are spread over fewer than ten atoms.", "run_times": ["r²SCAN and HSE06 on the channel's crystal in our DFT code (8 atoms): 26 s on 16 vCPUs (Intel Xeon).", "melt, quench and vibrations of the glass with PET-MAD, 6 runs (97 atoms): 1,274 to 2,112 s each on 4 vCPUs (AMD EPYC, Intel Xeon).", "r²SCAN relaxation of the glass in our DFT code, 6 runs (97 atoms): 145 to 419 s each on 16 vCPUs (AMD EPYC).", "levels of the glass in our DFT code, once with HSE06 and twice with dielectric-dependent PBE0, 6 runs (97 atoms): 240 to 477 s each on 16 vCPUs (AMD EPYC, Intel Xeon).", "melt and quench of the insulator on the channel with PET-MAD, 10 runs (218 atoms): 539 to 1,096 s each on 16 vCPUs (AMD EPYC, Intel Xeon).", "r²SCAN relaxation of the stack in our DFT code, 10 runs (218 atoms): 180 to 417 s each on 16 vCPUs (AMD EPYC, Intel Xeon)."]}